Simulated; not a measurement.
{"formula": "Ta10Ge6C", "space_group": "P-31m", "property": "optical response and colour of a metal", "method": {"name": "r²SCAN", "program": "dft", "known_error": "In our tests on 21 metals, its reflectance near 633 nm missed the measured one by 4 percentage points in the median, but by 19 to 28 in copper, TiN and AuAl₂, and in an earlier test by 38 in VN."}, "notes": ["The spectrum is that of independent particles, without local fields or spin–orbit coupling. The free electrons' damping isn't calculated, but taken as 0.1 eV. The transitions between bands are smeared by 0.1 eV, and their lifetimes, which would smooth peaks and dips, are left out.", "A reflectance is a flat surface's at normal incidence, and the colour is that of its mirror reflection in daylight. They and ε are means over polarisations. The film is free-standing and has that mean ε, and the sunlight is AM1.5G. The sphere is far smaller than the wavelength, and a value for a range is a mean over photon energy.", "The lowest plasmon is taken as the first energy at which ε₁ rises through zero with an ε₂ under 2, or under 5 if that zero is sharp. The strongest peak of energy loss can lie far higher. Over 8 eV ε₁ often grazes zero, so the plasmon can be many eV wide, and another zero could have counted. Its energy hasn't been tested against measurement."], "structure": {"cell": {"a": 7.633, "c": 5.281}, "sites": [["Ta", "2c", "1/3", "2/3", 0], ["Ta", "2d", "1/3", "2/3", 0.5], ["Ta", "6k", 0.2384, 0, 0.2459], ["Ge", "6k", 0.399, 0, 0.7445], ["C", "1a", 0, 0, 0]], "relaxed_in": "r²SCAN", "starting_structure": "a guess, made by putting other elements into another crystal's structure, and relaxing or resizing it with learned potentials"}, "values": {"unscreened_plasma_energy_of_free_electrons_eV": 3.39, "least_unscreened_plasma_energy_over_polarisations_eV": 3.28, "polarisation_of_plasmon_and_onset": "none, as they are those of the mean ε", "lowest_plasmon_eV": 20.82, "interband_onset_eV": null, "reflectance_percent": {"450 nm": 48, "550 nm": 56, "633 nm": 56, "650 nm": 56}, "permittivity_at_633_nm": {"ε1": 2.0, "ε2": 25}, "interband_ε2": {"0.5 eV": 73, "0.75 eV": 53, "1 eV": 41, "1.25 eV": 34, "1.5 eV": 27, "2 eV": 24, "3 eV": 14, "5 eV": 12}, "colour_CIELAB": {"L*": 79, "a*": -2, "b*": 7, "C*": 7}, "sunlight_absorbed_by_an_opaque_piece_percent": 42, "daylight_through_a_10_nm_film_percent": 20, "width_of_hyperbolic_range_eV": 0.0, "absorption_of_a_small_sphere_in_water_um2_per_um3": {"400 to 700 nm": 13, "700 to 1350 nm": 4.6}, "mean_interband_ε2_from_800_to_2500_nm": 44}, "ground_state": {"method": "r²SCAN", "program": "dft", "energy_above_hull_meV_per_atom": 0, "magnetic_order": "none"}, "notes_on_the_results": {"notes": ["The free electrons' plasma energy is 3.39 eV (3.3 across c and 3.6 along c). The mean ε₁ first rises through zero at 1.12 eV, but with an ε₂ of 36 that is too damped to count as a plasmon. The lowest zero that is sharp, or has little loss, is the plasmon at 20.82 eV.", "The mean ε₂ of the transitions between bands is already over 1 at 0.3 eV, the lowest energy that is looked at, so no onset is given. A clear window, in which it stays under 1 just above the plasmon, is looked for only where the plasmon lies under 5 eV.", "At 633 nm, depending on the polarisation, it reflects 55% across c and 58% along c, a contrast of 3 points.", "The absorption of a small sphere of it in water has no strong, clear peak between 0.5 and 5 eV, but rises to 36 μm² per μm³ by 5 eV. The sphere's plasmon needs ε₁ near −3.5 and a small ε₂.", "From 5.05 eV to 6.72 eV, ε₁ is negative for one polarisation and positive for another, and that is the widest of several such stretches. But to count as hyperbolic it has to be larger in size than ε₂ in both, and no such range is 0.05 eV wide. Within that stretch it comes nearest at 5.69 eV, where ε is 1.8 + 13i across c and −1.9 + 13i along c."]}, "run_times": {"this_property": ["r²SCAN single point with independent-particle optics (17 atoms, 288 k-points, 243 bands, k·p interpolation between the k-points): 3.8 min on 4 vCPUs (AMD EPYC)."]}}